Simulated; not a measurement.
{"material": "amorphous Fe₆₀B₃₂Y₈", "nominal_atomic_percent": {"B": 32.0, "Fe": 60.0, "Y": 8.0}, "how_its_cells_were_made": "The learned potential PET-OMat-S 1.0 cooled 4 melts of about 100 atoms (starting temperature 2800 to 3200 K) at 78 to 88 K/ps, with its pressure corrected to DFT's, to 45% of their starting temperature, and then to 300 K in a few ps. VASP, in r²SCAN at one k-point, with collinear spin from a ferromagnetic start, then relaxed each glass's atoms and volume at 0 K. So fast a quench leaves more disorder than a real glass has, and the composition may really crystallise or unmix.", "cell": "Number 1 of 4. One cell's values scatter about the glass's.", "atoms_in_the_cell": {"B": 32, "Fe": 60, "Y": 8}, "structure": {"method": "A learned potential's quench, relaxed in r²SCAN by VASP.", "cubic_cell_side_angstrom": 10.4, "positions_angstrom": {"B": [[7.88, 2.37, 8.23], [4.22, 8.85, 5.42], [3.36, 5.33, 1.19], [0.36, 6.97, 7.2], [2.74, 7.91, 2.89], [4.44, 5.27, 4.21], [2.39, 0.18, 8.09], [3.2, 7.98, 8.57], [5.13, 1.22, 1.85], [0.78, 0.17, 7.45], [2.52, 3.57, 8.62], [0.69, 7.7, 5.73], [7.76, 9.1, 5.68], [9.96, 6.18, 10.03], [5.74, 6.78, 10.27], [4.77, 5.81, 2.51], [5.63, 9.8, 9.34], [7.94, 4.07, 8.03], [3.74, 2.38, 1.35], [5.52, 5.43, 9.11], [2.68, 8.0, 10.26], [7.37, 8.94, 1.69], [2.76, 2.3, 2.84], [5.5, 2.88, 1.05], [5.78, 5.87, 5.2], [8.45, 7.73, 2.61], [8.67, 9.48, 9.39], [6.55, 3.15, 7.25], [0.04, 10.24, 4.18], [10.19, 7.87, 2.37], [6.51, 1.56, 4.72], [2.8, 8.94, 1.31]], "Fe": [[4.57, 3.92, 7.75], [1.49, 6.97, 1.23], [9.42, 5.5, 7.98], [7.01, 8.39, 10.08], [5.84, 10.09, 5.32], [3.59, 1.77, 8.23], [1.64, 8.75, 7.33], [4.01, 9.58, 3.32], [2.23, 8.79, 4.83], [1.15, 9.33, 2.64], [2.79, 5.83, 3.1], [6.4, 3.46, 9.46], [4.17, 7.34, 1.34], [4.81, 7.38, 3.91], [4.44, 1.56, 3.93], [9.37, 7.79, 8.68], [1.99, 3.81, 1.7], [6.94, 8.58, 3.73], [10.31, 5.73, 5.55], [9.11, 9.74, 2.47], [3.62, 6.22, 9.66], [5.05, 1.76, 6.31], [6.58, 0.26, 2.96], [7.47, 3.94, 1.26], [7.75, 6.54, 4.44], [7.23, 9.32, 7.82], [7.7, 1.07, 6.53], [3.02, 0.39, 5.99], [1.95, 0.77, 3.97], [1.02, 7.0, 3.83], [1.61, 4.95, 10.05], [6.52, 2.61, 2.97], [9.09, 7.9, 0.62], [9.5, 8.31, 4.37], [5.42, 3.83, 5.36], [6.01, 7.78, 6.07], [7.72, 5.78, 9.83], [9.25, 0.7, 8.23], [1.14, 4.71, 7.62], [6.45, 4.97, 3.29], [5.31, 9.47, 1.15], [4.31, 3.81, 2.69], [3.55, 9.78, 9.72], [0.06, 1.26, 5.72], [9.72, 3.03, 7.19], [6.53, 5.43, 7.17], [5.39, 7.51, 8.41], [6.11, 1.18, 8.28], [5.48, 5.07, 0.8], [2.94, 0.56, 1.63], [6.74, 6.88, 1.77], [3.89, 3.77, 10.16], [9.74, 9.41, 6.46], [4.33, 9.47, 7.49], [8.4, 0.37, 4.45], [2.18, 2.1, 10.23], [1.26, 2.05, 7.86], [1.25, 7.05, 9.03], [4.77, 1.32, 10.2], [8.41, 7.25, 6.62]], "Y": [[0.69, 9.91, 10.18], [7.55, 0.91, 0.4], [2.29, 3.45, 5.16], [8.23, 3.66, 5.17], [3.28, 6.47, 6.41], [10.29, 1.9, 2.54], [9.74, 3.36, 9.9], [9.64, 5.38, 2.3]]}}, "density": {"method": "The volume that VASP's r²SCAN gave after the learned potential's quench.", "known_error": "Against 31 measured amorphous metals it was 3% high on average, and its root-mean-square error in a change was 9%.", "g_per_cm3": 6.51}}